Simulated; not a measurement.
{"material": "amorphous SiO₂/largely crystalline HfO₂ with an oxide layer of 75% Na and 25% Mo", "family": "dipole layers between amorphous silica and largely crystalline hafnia", "design": {"dopant": "Na", "codopant": "Mo", "share": 25}, "added_cations_1e14_per_cm2": {"Mo": 1.81, "Na": 5.44}, "method": "Learned potentials made this structure. NEP89 quenched the two films, and PET-MAD relaxed them, and then, with every mass set to 25 u, melted the middle of the stack at 5000 K, held it at 3200 K for 4.5 ps, cooled it to 1400 K in 9 ps and then to 100 K, and relaxed it. r²SCAN at 500 eV (PAW, Γ point, dipole correction) then relaxed it for up to 12 steps, towards 0.12 eV/Å. Atoms tagged 0 stayed where the potentials put them, and those tagged 2 moved as one body. The undoped stacks' and crystalline oxides' values were calculated beforehand in the DFT code, with the same PAW files. A threshold shift is the vacuum step of a blank, which is the same stack with a layer of HfO₂, less this stack's.", "check_against_measurements": "This method missed its check: for six elements, differences between mean shifts were 0.32 V off, where 0.25 was allowed and predicting no change gives 0.44. That supports a large change's direction, and not its size. The other quantities are unchecked. No measured shift was compared for Mo. No measured shift was compared for Na.", "limits": "There is no silicon channel, gate metal or fixed charge, and the layer was put at the interface by hand. The potentials have no explicit long-range electrostatics. PET-MAD's energies favour large dipoles more than r²SCAN's do, so it probably exaggerates differences between layers. The slab's free faces can set its gap. The melt's height is fixed by an assumed volume for each oxide, which the added thickness mostly repeats.", "note": "This is one small glass. Its step scatters from glass to glass by 0.6 to 1.2 V, depending on the layer, so only the mean of many is a prediction. A state's shares are as the DFT code divides it among the atoms, and another division would give other shares.", "zero_of_the_shifts": "The blank only adds HfO₂ to HfO₂, which should shift nothing, yet its vacuum step lies 0.26 ± 0.05 V from that of the stack with no layer, for an unknown cause. So the zero of these shifts is unsure by about that much, and those from the blank were mostly more negative than the measured ones.", "threshold_shift_of_all_cells_V": {"mean": -1.388, "standard_error": 0.07, "cells": 127, "mean_from_the_stack_with_no_layer": -1.122}, "r2SCAN": {"vacuum_step_hafnia_less_silica_eV": -0.639, "slab_gap_eV": 2.395, "highest_filled_state_shares": {"O": 0.96, "Si": 0.0, "Hf": 0.04, "Mo": 0.0, "Na": 0.0}, "lowest_empty_state_shares": {"O": 0.39, "Si": 0.0, "Hf": 0.04, "Mo": 0.57, "Na": 0.01}, "threshold_shift_V": -0.712, "largest_force_left_eV_per_angstrom": 0.122, "dopants": {"Mo": {"effective_coordination_number": 4.08, "oxygen_bond_angstrom": 1.787, "share_of_its_oxygens_on_Si": 0.0, "share_of_its_oxygens_on_Hf": 0.78}, "Na": {"effective_coordination_number": 3.71, "oxygen_bond_angstrom": 2.358, "share_of_its_oxygens_on_Si": 0.5, "share_of_its_oxygens_on_Hf": 0.68}}, "Si_O_Si_bridges": 44, "oxygens_on_one_Si": 8, "O_O_bonds": 0}, "structure_from_the_learned_potentials": {"cell_angstrom": [10.5, 10.5, 29.0], "elements": "O O O O Si O O Si O Si O Si O O O O O Si Si O O Si Si Si O Si O O O Si O O O Si Si O O O Si O Si O O Si O Si O O Si O O O O O Si O O O O O O Si O Si Si O O O Si O O Si O O Hf O O O O O Hf O Hf Hf O O O Hf Hf O Hf Hf O O Hf Hf O O O O O O O O O Hf O O Hf Hf O O O O O O O Hf O O O Hf Hf Hf O Hf Hf O O O Hf O O O Hf O O O Hf O Hf O Hf O Mo O O O O Na Na O O Na O Mo Na O Na Na O", "tags": "11101010110011101010101001111111010100000111000000000001100111001111000111221212221211212222211111112212122121221211212111211122221221122111212211111111111111111", "positions_angstrom": [[3.656, 5.773, 11.927], [7.887, 7.964, 10.101], [1.733, 2.948, 12.314], [5.884, 2.443, 5.692], [5.959, 1.535, 13.425], [0.564, 1.267, 5.607], [9.601, 2.86, 12.074], [8.22, 1.629, 8.492], [9.019, 5.864, 9.055], [4.19, 5.204, 10.508], [4.979, 0.571, 7.458], [3.121, 4.092, 7.875], [7.117, 7.286, 12.487], [0.445, 9.364, 9.892], [4.878, 4.72, 16.146], [8.508, 2.124, 5.453], [9.345, 0.316, 11.492], [9.2, 8.319, 6.07], [1.375, 8.226, 9.221], [8.0, 7.351, 5.464], [5.602, 1.056, 9.979], [5.835, 0.018, 8.711], [8.424, 7.486, 11.596], [1.862, 1.843, 8.97], [3.276, 1.653, 5.824], [4.398, 7.789, 9.235], [8.229, 2.102, 10.02], [3.208, 4.977, 9.243], [0.416, 4.387, 10.425], [5.96, 4.238, 15.0], [0.716, 4.195, 15.914], [0.816, 6.845, 9.888], [7.012, 6.582, 7.741], [10.151, 5.751, 10.19], [3.934, 6.487, 6.362], [2.943, 8.285, 9.801], [9.583, 1.3, 7.689], [5.411, 6.386, 5.668], [4.66, 1.943, 6.642], [0.157, 7.94, 5.42], [6.974, 6.236, 6.139], [1.301, 9.868, 12.324], [3.191, 1.858, 9.947], [0.571, 3.007, 11.282], [1.915, 0.639, 7.878], [9.534, 1.0, 6.086], [1.792, 3.168, 8.007], [2.84, 7.321, 5.503], [8.152, 7.243, 8.701], [7.395, 0.229, 8.304], [2.162, 9.77, 5.617], [4.149, 7.168, 7.804], [7.429, 4.682, 5.821], [3.195, 5.057, 6.587], [1.643, 8.293, 6.0], [7.309, 1.654, 12.535], [5.084, 6.587, 10.141], [9.048, 9.944, 5.819], [7.467, 2.858, 7.734], [2.946, 2.664, 14.93], [4.938, 3.74, 10.677], [8.587, 1.702, 11.542], [4.41, 3.12, 7.731], [1.981, 0.748, 6.233], [4.604, 2.118, 10.699], [0.663, 1.888, 10.052], [5.431, 9.027, 9.137], [4.704, 1.778, 12.346], [7.337, 3.072, 6.126], [9.196, 7.953, 7.673], [1.437, 8.235, 7.597], [0.008, 9.691, 11.477], [0.308, 9.073, 15.09], [0.431, 8.354, 19.944], [2.253, 0.497, 23.152], [0.5, 6.896, 23.576], [3.9, 8.126, 19.88], [2.256, 9.744, 21.567], [6.676, 0.178, 18.612], [5.754, 9.751, 21.564], [9.252, 0.498, 23.15], [5.753, 7.224, 21.765], [9.247, 9.252, 19.367], [5.753, 0.501, 23.148], [1.602, 0.261, 18.393], [9.309, 0.645, 18.953], [5.753, 1.974, 21.758], [9.337, 2.501, 19.36], [7.504, 8.338, 22.048], [7.504, 4.456, 23.521], [5.752, 5.751, 23.153], [0.504, 3.084, 22.05], [4.004, 4.455, 23.524], [0.724, 2.674, 19.944], [9.824, 5.332, 17.079], [5.288, 6.76, 12.997], [0.802, 1.277, 16.0], [4.197, 8.399, 13.344], [5.654, 2.666, 17.787], [3.046, 5.515, 18.695], [0.503, 4.454, 23.521], [9.254, 7.219, 21.755], [9.89, 8.996, 17.414], [7.506, 6.898, 23.575], [7.439, 8.378, 19.837], [7.504, 3.088, 22.047], [2.253, 7.217, 21.762], [7.462, 2.879, 19.989], [4.002, 8.336, 22.052], [6.432, 6.503, 16.73], [7.503, 9.706, 23.523], [0.501, 9.703, 23.518], [5.556, 8.435, 17.191], [2.253, 1.967, 21.76], [5.6, 7.158, 14.964], [0.398, 6.055, 18.427], [4.001, 6.896, 23.58], [5.796, 1.728, 19.451], [9.254, 1.97, 21.76], [2.189, 8.062, 17.465], [4.058, 2.965, 19.889], [2.478, 1.528, 19.531], [4.002, 3.087, 22.049], [4.448, 4.302, 18.155], [4.221, 0.364, 19.445], [4.854, 9.112, 15.104], [2.252, 5.747, 23.153], [5.752, 4.502, 21.566], [4.002, 1.647, 23.576], [4.004, 9.705, 23.525], [1.539, 9.721, 16.728], [7.502, 1.648, 23.573], [9.25, 9.747, 21.565], [5.811, 0.171, 14.282], [5.507, 9.116, 19.126], [9.254, 4.496, 21.564], [0.503, 1.645, 23.579], [8.359, 6.86, 17.205], [2.084, 7.134, 19.158], [5.908, 5.649, 18.417], [9.253, 5.75, 23.147], [3.214, 9.986, 15.684], [0.504, 8.333, 22.047], [2.255, 4.496, 21.568], [9.439, 8.166, 15.776], [9.155, 3.626, 17.788], [9.259, 6.056, 11.553], [2.642, 2.778, 17.732], [9.59, 8.455, 12.093], [7.38, 5.687, 20.053], [3.417, 3.928, 13.177], [5.51, 4.843, 13.571], [7.336, 4.922, 15.539], [6.928, 1.296, 16.496], [6.08, 2.63, 14.658], [1.739, 2.744, 16.146], [9.129, 4.852, 13.602], [7.978, 8.765, 15.129], [2.402, 0.944, 13.277], [2.273, 7.88, 12.262], [9.904, 6.487, 15.232]]}, "structure_after_r2SCAN": {"cell_angstrom": [10.5, 10.5, 29.0], "elements": "O O O O Si O O Si O Si O Si O O O O O Si Si O O Si Si Si O Si O O O Si O O O Si Si O O O Si O Si O O Si O Si O O Si O O O O O Si O O O O O O Si O Si Si O O O Si O O Si O O Hf O O O O O Hf O Hf Hf O O O Hf Hf O Hf Hf O O Hf Hf O O O O O O O O O Hf O O Hf Hf O O O O O O O Hf O O O Hf Hf Hf O Hf Hf O O O Hf O O O Hf O O O Hf O Hf O Hf O Mo O O O O Na Na O O Na O Mo Na O Na Na O", "tags": "11101010110011101010101001111111010100000111000000000001100111001111000111221212221211212222211111112212122121221211212111211122221221122111212211111111111111111", "positions_angstrom": [[3.514, 5.756, 11.915], [7.899, 7.956, 10.104], [1.806, 3.065, 12.227], [5.884, 2.443, 5.692], [5.994, 1.422, 13.302], [0.564, 1.267, 5.607], [9.672, 2.724, 12.092], [8.22, 1.629, 8.492], [9.001, 5.854, 9.025], [4.098, 5.17, 10.533], [4.979, 0.571, 7.458], [3.121, 4.092, 7.875], [7.137, 7.16, 12.458], [0.414, 9.272, 9.87], [4.563, 4.289, 15.792], [8.508, 2.124, 5.453], [9.241, 0.214, 11.3], [9.2, 8.319, 6.07], [1.386, 8.168, 9.216], [8.0, 7.351, 5.464], [5.635, 1.091, 9.93], [5.835, 0.018, 8.711], [8.435, 7.439, 11.585], [1.862, 1.843, 8.97], [3.276, 1.653, 5.824], [4.388, 7.775, 9.251], [8.279, 2.18, 9.986], [3.166, 4.979, 9.234], [0.322, 4.302, 10.342], [5.82, 4.104, 14.773], [1.233, 3.924, 15.676], [0.84, 6.757, 9.816], [7.012, 6.582, 7.741], [10.147, 5.709, 10.138], [3.934, 6.487, 6.362], [2.936, 8.276, 9.797], [9.583, 1.3, 7.689], [5.411, 6.386, 5.668], [4.66, 1.943, 6.642], [0.157, 7.94, 5.42], [6.974, 6.236, 6.139], [1.205, 9.961, 12.284], [3.199, 1.824, 9.932], [0.594, 2.993, 11.26], [1.915, 0.639, 7.878], [9.534, 1.0, 6.086], [1.792, 3.168, 8.007], [2.84, 7.321, 5.503], [8.152, 7.243, 8.701], [7.395, 0.229, 8.304], [2.162, 9.77, 5.617], [4.149, 7.168, 7.804], [7.429, 4.682, 5.821], [3.195, 5.057, 6.587], [1.643, 8.293, 6.0], [7.332, 1.611, 12.419], [5.035, 6.566, 10.191], [9.048, 9.944, 5.819], [7.467, 2.858, 7.734], [3.166, 2.173, 14.615], [4.91, 3.738, 10.639], [8.617, 1.653, 11.468], [4.41, 3.12, 7.731], [1.981, 0.748, 6.233], [4.617, 2.121, 10.66], [0.688, 1.835, 10.07], [5.423, 9.024, 9.145], [4.736, 1.65, 12.251], [7.337, 3.072, 6.126], [9.196, 7.953, 7.673], [1.437, 8.235, 7.597], [-0.047, 9.655, 11.417], [0.591, 8.664, 14.841], [0.801, 8.077, 19.682], [2.627, 0.241, 22.884], [0.875, 6.64, 23.308], [4.292, 7.917, 19.612], [2.631, 9.488, 21.3], [7.044, 0.063, 18.375], [6.128, 9.495, 21.296], [9.626, 0.242, 22.882], [6.128, 6.968, 21.497], [9.613, 8.985, 19.14], [6.127, 0.245, 22.881], [1.943, -0.06, 18.23], [9.693, 0.36, 18.688], [6.127, 1.718, 21.491], [9.708, 2.211, 19.091], [7.879, 8.082, 21.78], [7.878, 4.2, 23.253], [6.127, 5.494, 22.885], [0.879, 2.828, 21.782], [4.379, 4.199, 23.257], [1.081, 2.409, 19.677], [10.32, 4.991, 16.875], [5.256, 6.674, 12.85], [0.977, 0.996, 15.876], [4.272, 8.358, 13.22], [6.046, 2.6, 17.54], [3.397, 5.262, 18.661], [0.878, 4.198, 23.254], [9.628, 6.963, 21.488], [10.184, 8.664, 17.165], [7.881, 6.642, 23.307], [7.789, 8.156, 19.557], [7.878, 2.832, 21.78], [2.628, 6.96, 21.494], [7.852, 2.672, 19.716], [4.376, 8.08, 21.784], [6.84, 6.548, 16.416], [7.878, 9.45, 23.255], [0.876, 9.447, 23.251], [5.904, 8.42, 16.945], [2.628, 1.711, 21.493], [5.56, 6.98, 14.843], [0.84, 5.741, 18.221], [4.376, 6.64, 23.312], [6.151, 1.616, 19.18], [9.629, 1.714, 21.493], [2.515, 7.776, 17.192], [4.387, 2.739, 19.625], [2.835, 1.26, 19.309], [4.377, 2.831, 21.782], [4.668, 4.098, 17.802], [4.605, 0.176, 19.223], [5.003, 9.001, 14.981], [2.627, 5.491, 22.886], [6.127, 4.246, 21.298], [4.377, 1.391, 23.308], [4.379, 9.449, 23.257], [1.746, 9.437, 16.564], [7.877, 1.392, 23.306], [9.625, 9.491, 21.297], [5.987, 0.033, 14.133], [5.875, 9.009, 18.917], [9.629, 4.24, 21.296], [0.878, 1.389, 23.312], [8.803, 6.469, 17.011], [2.483, 6.928, 18.952], [6.105, 5.531, 17.888], [9.627, 5.494, 22.88], [3.391, 9.869, 15.562], [0.879, 8.077, 21.779], [2.63, 4.24, 21.301], [9.755, 7.739, 15.571], [9.585, 3.276, 17.46], [9.29, 6.027, 11.514], [3.009, 2.416, 17.482], [9.585, 8.42, 12.111], [7.417, 5.457, 19.704], [2.987, 4.274, 13.572], [5.418, 4.723, 13.343], [7.186, 4.83, 15.286], [7.261, 1.238, 16.222], [6.135, 2.518, 14.495], [2.075, 2.357, 15.915], [8.808, 4.716, 13.428], [8.154, 8.156, 15.037], [2.559, 0.985, 12.808], [2.126, 8.004, 12.65], [10.234, 6.081, 14.996]]}, "run_times": ["melt and quench of 2 cells with the learned potential PET-MAD, 64 runs (161 atoms): 1,928 to 7,036 s each on 4 vCPUs (AMD EPYC, Intel Xeon).", "r²SCAN relaxation, 127 runs (161 atoms): 103 to 718 s each on 16 vCPUs (AMD EPYC, Intel Xeon).", "HSE06 single point, 4 runs (161 atoms): 745 to 790 s each on 16 vCPUs (AMD EPYC, Intel Xeon)."]}